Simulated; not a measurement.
{"formula": "K2Li2PuO4", "space_group": "C2/m", "property": "magnetic ground state among collinear orders", "method": {"name": "r²SCAN+U (U = 1 eV on Pu)", "program": "dft", "known_error": "Our tests don't give its error for the magnetic order of a compound of Np or Pu, and it can choose the wrong order, or give one to a crystal that really has none."}, "notes": ["The moments are spins alone, and a site's is that within a sphere whose radius is about 0.4 of its atom's shortest bond.", "A label such as O1 counts that element's sites, in the structure's order.", "The values with spin–orbit coupling rest on a further run, with no atom moved and the spins started along c. All the others leave it out. A small change in an actinide's spin doesn't show that the coupling matters little.", "The moments on plutonium are the spins alone, without the orbital moment, which opposes the spin and is usually as large or larger. The real moments on plutonium, and their order, may be quite different, or they may vanish.", "With spin–orbit coupling a gap in r²SCAN+U is usually too narrow, so it needn't be nearer the real one than the gap without."], "caution": "Some of these results are doubtful; see the notes after them.", "values": {"magnetic_order": "antiferromagnetic", "kind_of_order_is_decided_in_this_method": true, "net_moment_μB_per_formula_unit": 0.0, "site_moments_μB": {"Pu": [3.55, -3.55], "O1": [0.04, -0.04]}, "with_spin_orbit": {"sizes_of_spin_moments_μB": {"Pu": 3.38}}, "without_it_on_the_same_k_points": {"sizes_of_spin_moments_μB": {"Pu": 3.55}}, "list_of_orders": [{"order": "the ground state's order (spins opposed in all of the Pu–Pu pairs at 3.48 Å and 2/3 at 6.41 Å)", "energy_meV_per_magnetic_atom": -8.2}, {"order": "spins opposed in all of the Pu–Pu pairs at 3.48 Å and 1/3 at 6.41 Å", "energy_meV_per_magnetic_atom": -8.2}, {"order": "spins opposed in half of the Pu–Pu pairs at 3.48 Å and 1/6 at 6.41 Å", "energy_meV_per_magnetic_atom": -3.6}, {"order": "spins opposed in none of the Pu–Pu pairs at 3.48 Å and 1/3 at 6.41 Å", "energy_meV_per_magnetic_atom": 0.0}, {"order": "parallel spins", "energy_meV_per_magnetic_atom": 0}]}, "structure": {"cell": {"a": 12.354, "b": 3.477, "c": 6.414, "beta": 111.87}, "sites": [["K", "4i", 0.1398, 0, 0.5677], ["Li", "4i", 0.317, 0, 0.019], ["Pu", "2a", 0, 0, 0], ["O", "4i", 0.1932, 0, 0.1367], ["O", "4i", 0.4821, 0, 0.2144]], "relaxed_in": "r²SCAN+U (U = 1 eV on Pu)", "starting_structure": "a calculated one from the Alexandria database"}, "ground_state": {"method": "r²SCAN+U", "program": "dft", "energy_above_hull_meV_per_atom": 18}, "notes_on_the_results": {"notes": ["By their coarse meshes of k-points, the list's energies can be several meV off.", "Spins are opposed in all of the Pu–Pu pairs at 3.48 Å. The spins form alternating (1 1 −1) layers, 3.0 Å apart.", "This is the lowest state found from seven collinear starts. The list's distances and energies, per Pu, are from rougher runs with fewer k-points, on the structure relaxed from parallel spins. With the two compared states relaxed and with the full k-points, this state lies 8.6 meV per Pu below parallel spins. The list leaves out further states, from +0.4 up.", "The electrons with a U may settle in several states, and this is the lowest that a search found in this cell."]}}